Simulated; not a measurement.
{"formula": "Cs2NaInAt6", "space_group": "Fm-3m", "property": "relaxed structure and formation energy", "method": {"name": "r²SCAN+rVV10", "program": "our DFT code", "known_error": "On compounds with a large volume per atom in our tests, it missed measured formation enthalpies by 0.06 eV per atom and volumes by 1.7% on average."}, "notes": ["A learned potential took the relaxation's first steps, and DFT finished it. No distortion of lower symmetry was looked for, except any that an order of spins or orbitals brings, so the crystal may be unstable against one.", "The values with spin–orbit coupling rest on a further run, with no atom moved. All the others leave it out. In our tests on six compounds, our DFT code and VASP differed by 0.01 eV per atom on average in the coupling's effect on the formation energy. The states at the Fermi level that it has with the coupling are averaged over about 0.1 eV.", "The hull is built from a list of measured and predicted phases of these elements, in the same method. Most of those were relaxed by a learned potential and then loosely by DFT, which in a few left the potential's cell as it was.", "Our list of phases has no other structure of this formula, so none was compared.", "Nearly all the compounds of At from which the hull is built are copies of like elements' compounds, so a missing competing phase is likelier than usual.", "Spin–orbit coupling, left out unless a result names it, is strong in At. In our r²SCAN tests it raised four astatides' formation energies by 0.2 eV per At atom, lowered KAtF₄'s by as much, and narrowed the astatides' gaps by up to 0.9 eV.", "Astatine has no stable isotope, so this crystal is radioactive.", "With spin–orbit coupling a gap in r²SCAN+rVV10 is usually too narrow, so it needn't be nearer the real one than the gap without."], "caution": "Some of these results are doubtful; see the notes after them.", "structure": {"cell": {"a": 12.293}, "sites": [["Cs", "8c", 0.25, 0.25, 0.25], ["Na", "4a", 0, 0, 0], ["In", "4b", 0.5, 0.5, 0.5], ["At", "24e", 0.2561, 0, 0]], "relaxed_in": "r²SCAN+rVV10", "before_relaxation": {"source": "a guess, made by putting other elements into another crystal's structure, with its cell estimated from like compounds, by learned potentials and a fit to DFT's volumes", "space_group": "Fm-3m", "cell": {"a": 12.378}, "sites": [["Cs", "8c", 0.25, 0.25, 0.25], ["Na", "4a", 0, 0, 0], ["In", "4b", 0.5, 0.5, 0.5], ["At", "24e", 0.2587, 0, 0]]}}, "values": {"formation_energy_eV_per_atom": -1.045, "energy_above_hull_meV_per_atom": 49, "band_gap_eV": 0.38, "gap_is_direct": true, "least_direct_gap_eV": 0.38, "density_g_per_cm3": 5.95, "volume_Å3_per_atom": 46.44, "magnetic_order": "none", "formation_energy_with_spin_orbit_eV_per_atom": -0.961, "band_gap_with_spin_orbit_eV": 0.0, "states_at_fermi_level_with_spin_orbit_per_eV_per_atom": 0.03, "dimensions_of_bonding": 3, "is_polar": false, "nearest_neighbours_Å": {"In–At": 3.0, "Na–At": 3.15, "Cs–At": 4.35}, "neighbours": {"Cs": "12 At at 4.35 Å [CsAt₁₂ cuboctahedron]", "Na": "6 At at 3.15 Å [NaAt₆ octahedron]", "In": "6 At at 3.00 Å [InAt₆ octahedron]", "At": "1 In at 3.00 Å, 1 Na at 3.15 Å and 4 Cs at 4.35 Å"}, "lowest_mixture_of_other_formulas": [{"formula": "CsInAt4", "space_group": "P2_1/c", "share_of_atoms": 0.6, "formation_energy_eV_per_atom": -0.864, "structure_is_by_analogy": true}, {"formula": "CsAt", "space_group": "Pm-3m", "share_of_atoms": 0.2, "formation_energy_eV_per_atom": -1.614, "structure_is_by_analogy": true}, {"formula": "NaAt", "space_group": "Fm-3m", "share_of_atoms": 0.2, "formation_energy_eV_per_atom": -1.26, "structure_is_by_analogy": true}], "energy_above_that_mixture_meV_per_atom": 49}, "notes_on_the_results": {"notes": ["With a gap as narrow as this crystal's, r²SCAN+rVV10 can put the wrong valley lowest, as it does in Ge.", "The formation energy is relative to bcc Cs, bcc Na, fcc In and solid At₂ (a calculated form, as the solid has never been made).", "The relaxed crystal is itself among the listed phases, one built by analogy with a form of Cs₂NaInI₆.", "No moments survive from a start with parallel spins.", "The band gap is direct, at Γ.", "With spin–orbit coupling it has no gap, as the valence and conduction bands touch.", "In r²SCAN+rVV10, a gap as narrow as this crystal's is often half the real one, or less."]}, "run_times": {"relaxation_and_ground_state": ["The learned potential PET-MAD, first guess at the structure, which DFT may not use (10 atoms): 10 s on 4 vCPUs (AMD EPYC).", "Our DFT code, r²SCAN+rVV10 single point, 4 runs (10 atoms, 3×3×3 k-mesh): from 15 s (light settings) to 62 s (spin-polarised) on 4 vCPUs (Intel Xeon), summing to 2.0 min.", "Our DFT code, r²SCAN+rVV10 relaxation, 2 runs (10 atoms): 62 s (5×5×5 k-mesh, 2 steps) and 2.4 min (4×4×4 k-mesh, 16 steps) on 16 vCPUs (Intel Xeon).", "Our DFT code, r²SCAN+rVV10 single point with band energies, 2 runs (10 atoms, 4×4×4 k-mesh): 29 s (bands at 2 k-points) and 45 s (bands at 20 k-points) on 4 vCPUs (Intel Xeon).", "Our DFT code, r²SCAN+rVV10+SOC single point with band energies (10 atoms, 3×3×3 k-mesh, bands at 6 k-points): 67 s on 16 vCPUs (Intel Xeon).", "Our DFT code, r²SCAN+rVV10+SOC single point with density of states (10 atoms, 4×4×4 k-mesh, 8×8×8 k-mesh for the density of states): 3.0 min on 16 vCPUs (Intel Xeon).", "Together these used 2.2 vCPU-hours."]}}